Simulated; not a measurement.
{"formula": "La2ONBr", "space_group": "C2/m", "property": "electric field gradients and quadrupole couplings", "method": {"name": "r²SCAN", "program": "dft", "known_error": "In our tests on 74 crystals, 83 quadrupole couplings of various elements lay typically 10% from the measured ones, and within 25% four times in five, though small ones can be far off."}, "notes": ["The gradients are for atoms at rest. Vzz is the tensor's principal value of largest size. A coupling is the size of eQVzz/h, for the isotope's tabulated quadrupole moment Q (Stone, IAEA, INDC(NDS)-0833, 2021). A site's number counts its element's sites in the structure's order.", "The remaining notes are on the crystal's structure and ground state.", "The gap in r²SCAN is typically 20 to 30% too narrow, by our tests."], "caution": "Some of these results are doubtful; see the notes after them.", "structure": {"cell": {"a": 13.461, "b": 4.115, "c": 10.165, "beta": 125.03}, "sites": [["La", "4i", 0.0465, 0, 0.2957], ["La", "4i", 0.3339, 0, 0.943], ["O", "4i", 0.4445, 0, 0.8092], ["N", "4i", 0.1406, 0, 0.9201], ["Br", "4i", 0.3319, 0, 0.3835]], "relaxed_in": "r²SCAN", "starting_structure": "a calculated one from the Alexandria database"}, "values": {"sites": {"La1": {"Vzz_1e21_V_per_m2": 20.2, "asymmetry": 0.47, "isotope": "139La", "quadrupole_coupling_size_MHz": 101, "highest_NQR_line_MHz": 21.1}, "La2": {"Vzz_1e21_V_per_m2": -15.3, "asymmetry": 0.9, "isotope": "139La", "quadrupole_coupling_size_MHz": 76.2, "highest_NQR_line_MHz": 14.9}, "O": {"Vzz_1e21_V_per_m2": -0.29, "asymmetry": 0.57, "isotope": "17O", "quadrupole_coupling_size_MHz": 0.179, "highest_NQR_line_MHz": 0.051}, "N": {"Vzz_1e21_V_per_m2": 1.74, "asymmetry": 0.71, "isotope": "14N", "quadrupole_coupling_size_MHz": 0.859, "highest_NQR_line_MHz": 0.798}, "Br": {"Vzz_1e21_V_per_m2": 1.89, "asymmetry": 0.93, "Vzz_axis": "at 45° to its shortest bond (to La)", "isotope": "79Br", "quadrupole_coupling_size_MHz": 14.1, "highest_NQR_line_MHz": 7.98}}}, "ground_state": {"method": "r²SCAN", "program": "dft", "energy_above_hull_meV_per_atom": 21, "magnetic_order": "none"}, "notes_on_the_results": {"notes": ["By Löwdin's projections, Br's p orbital along the axis of Vzz holds 1.80 electrons, and the two across it 1.83 each on average. These counts move charge from anions to cations, so they compare only between sites with like neighbours, and to about 0.03 electron. In our tests an imbalance of under 0.2 electron followed the gradient poorly.", "Where the asymmetry is near 1, Vzz's sign and axis say little.", "The remaining notes are on the crystal's structure and ground state.", "The crystal lies 21 meV per atom above another structure of this formula, one built by analogy with a form of La₂ONI, in space group C2/m too but with its atoms arranged differently."]}, "run_times": {"this_property": ["r²SCAN single point with electric field gradients (10 atoms, 180 k-points): 25 s on 4 vCPUs (Intel Xeon).", "r²SCAN single point (10 atoms, 180 k-points): 36 s on 4 vCPUs (Intel Xeon).", "Together these used 4.1 vCPU-minutes."]}}